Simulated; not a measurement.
{"material": "amorphous SiO₂/largely crystalline HfO₂ with an oxide layer of 50% In and 50% Sr", "family": "dipole layers between amorphous silica and largely crystalline hafnia", "design": {"dopant": "Sr", "codopant": "In", "share": 50}, "added_cations_1e14_per_cm2": {"In": 3.63, "Sr": 3.63}, "method": "Learned potentials made this structure. NEP89 quenched the two films, and PET-MAD relaxed them, and then, with every mass set to 25 u, melted the middle of the stack at 5000 K, held it at 3200 K for 4.5 ps, cooled it to 1400 K in 9 ps and then to 100 K, and relaxed it. r²SCAN at 500 eV (PAW, Γ point, dipole correction) then relaxed it for up to 12 steps, towards 0.12 eV/Å. Atoms tagged 0 stayed where the potentials put them, and those tagged 2 moved as one body. The undoped stacks' and crystalline oxides' values were calculated beforehand in the DFT code, with the same PAW files. A threshold shift is the vacuum step of a blank, which is the same stack with a layer of HfO₂, less this stack's.", "check_against_measurements": "This method missed its check: for six elements, differences between mean shifts were 0.32 V off, where 0.25 was allowed and predicting no change gives 0.44. That supports a large change's direction, and not its size. The other quantities are unchecked. No measured shift was compared for In. Measured with Sr alone, in other stacks: the most negative of five caps of unknown dose (Kirsch et al., Applied Physics Letters, 2008), whose shifts were 0.25 to 0.6 V in size (Sivasubramani et al., VLSI Symposium 2007).", "limits": "There is no silicon channel, gate metal or fixed charge, and the layer was put at the interface by hand. The potentials have no explicit long-range electrostatics. PET-MAD's energies favour large dipoles more than r²SCAN's do, so it probably exaggerates differences between layers. The slab's free faces can set its gap. The melt's height is fixed by an assumed volume for each oxide, which the added thickness mostly repeats.", "note": "This is one small glass. Its step scatters from glass to glass by 0.6 to 1.2 V, depending on the layer, so only the mean of many is a prediction. A state's shares are as the DFT code divides it among the atoms, and another division would give other shares.", "zero_of_the_shifts": "The blank only adds HfO₂ to HfO₂, which should shift nothing, yet its vacuum step lies 0.26 ± 0.05 V from that of the stack with no layer, for an unknown cause. So the zero of these shifts is unsure by about that much, and those from the blank were mostly more negative than the measured ones.", "threshold_shift_of_all_cells_V": {"mean": -0.814, "standard_error": 0.07, "cells": 127, "mean_from_the_stack_with_no_layer": -0.549}, "r2SCAN": {"vacuum_step_hafnia_less_silica_eV": -0.26, "slab_gap_eV": 3.581, "highest_filled_state_shares": {"O": 0.96, "Si": 0.0, "Hf": 0.04, "In": 0.0, "Sr": 0.0}, "lowest_empty_state_shares": {"O": 0.56, "Si": 0.03, "Hf": 0.1, "In": 0.29, "Sr": 0.02}, "threshold_shift_V": -1.367, "largest_force_left_eV_per_angstrom": 0.119, "dopants": {"In": {"effective_coordination_number": 4.94, "oxygen_bond_angstrom": 2.13, "share_of_its_oxygens_on_Si": 0.35, "share_of_its_oxygens_on_Hf": 0.76}, "Sr": {"effective_coordination_number": 5.81, "oxygen_bond_angstrom": 2.588, "share_of_its_oxygens_on_Si": 0.42, "share_of_its_oxygens_on_Hf": 0.75}}, "Si_O_Si_bridges": 43, "oxygens_on_one_Si": 11, "O_O_bonds": 0}, "structure_from_the_learned_potentials": {"cell_angstrom": [10.5, 10.5, 29.0], "elements": "O O O Si O Si Si Si O O O O O O Si O Si Si O O O O O O Si O Si O O Si Si Si O Si O O O Si Si O O O O O O O O Si O O O Si O Si O O O O O O Si O Si O Si O Si O Si O Si O O O O O O O Hf O O O O O O Hf Hf Hf O Hf O Hf O O Hf O O O O O O O O O O Hf O O Hf O O O O Hf O Hf Hf O O O O Hf O Hf O O Hf O O O Hf Hf O O Hf Hf Hf Hf O Hf Hf O O Hf O O In In In O Sr O O Sr O Sr Sr O O O O In", "tags": "101000111111111001111000110001010101111100111011101011100000001001110000112112112122122211111222121211211222112211112222212112211111212222212221111111111111111111", "positions_angstrom": [[4.442, 8.724, 11.005], [4.009, 0.845, 5.839], [2.866, 1.235, 14.548], [4.506, 9.771, 5.954], [3.148, 3.468, 6.306], [2.521, 4.906, 6.903], [3.481, 4.896, 9.885], [8.468, 3.028, 9.181], [4.769, 2.948, 13.439], [8.563, 6.191, 12.881], [2.691, 4.871, 13.431], [7.957, 0.281, 15.731], [0.393, 7.442, 13.27], [6.664, 7.65, 13.993], [6.194, 3.612, 13.427], [4.399, 2.02, 8.199], [7.486, 9.611, 6.145], [5.272, 2.418, 9.527], [4.869, 1.267, 10.627], [4.587, 3.755, 10.12], [6.699, 9.842, 12.049], [7.993, 0.663, 6.004], [10.472, 0.589, 6.388], [8.596, 8.468, 5.731], [5.301, 10.191, 11.251], [6.482, 7.007, 11.359], [9.773, 7.464, 6.287], [3.448, 8.718, 5.243], [9.188, 4.302, 8.416], [4.058, 0.145, 14.201], [3.411, 1.947, 6.901], [7.007, 6.602, 12.836], [0.634, 7.739, 5.397], [1.705, 4.23, 12.309], [2.069, 1.305, 7.56], [8.533, 0.829, 11.118], [9.888, 5.506, 15.082], [8.145, 9.78, 11.298], [10.053, 5.999, 13.531], [9.108, 3.155, 10.671], [2.666, 6.396, 6.195], [0.243, 10.16, 8.784], [8.61, 8.993, 9.908], [2.148, 4.463, 10.722], [0.25, 4.898, 12.564], [9.349, 5.873, 6.214], [6.074, 9.968, 9.738], [0.169, 8.737, 12.264], [0.453, 8.336, 10.639], [8.902, 1.745, 8.282], [6.828, 2.832, 9.264], [9.834, 4.478, 6.928], [4.018, 6.23, 10.608], [8.612, 2.232, 11.936], [1.636, 2.59, 12.494], [1.863, 9.152, 7.083], [10.144, 7.732, 7.864], [6.03, 9.548, 5.372], [9.42, 3.087, 6.122], [0.948, 4.583, 7.076], [9.185, 1.55, 6.682], [3.348, 5.159, 8.26], [5.16, 7.347, 10.474], [7.209, 9.273, 7.708], [2.166, 7.961, 5.968], [5.415, 0.444, 15.094], [10.082, 8.714, 9.264], [6.123, 5.262, 13.256], [1.078, 0.036, 7.444], [4.611, 9.432, 7.551], [5.838, 8.989, 8.506], [5.655, 7.423, 8.894], [2.905, 7.356, 16.674], [3.146, 9.759, 17.908], [1.668, 4.24, 23.705], [5.571, 7.65, 16.286], [0.384, 7.631, 20.073], [4.107, 0.731, 23.755], [0.749, 1.376, 14.056], [0.525, 4.19, 20.201], [1.704, 2.493, 21.748], [6.873, 3.501, 14.914], [1.667, 0.74, 23.701], [6.92, 7.734, 23.706], [5.78, 0.625, 20.128], [5.545, 4.234, 22.232], [0.297, 4.236, 22.23], [8.213, 5.983, 23.33], [5.719, 9.595, 18.021], [1.765, 2.449, 19.587], [8.621, 8.151, 16.806], [6.771, 6.101, 19.623], [0.467, 5.744, 17.909], [4.11, 4.233, 23.756], [5.545, 0.732, 22.233], [9.358, 0.736, 23.757], [3.006, 0.628, 19.987], [1.706, 9.484, 21.747], [9.087, 9.074, 12.421], [9.361, 4.235, 23.755], [8.643, 3.052, 16.86], [3.021, 4.478, 19.383], [9.676, 2.488, 21.94], [5.927, 4.267, 19.969], [2.863, 7.637, 19.462], [8.211, 9.482, 23.331], [9.681, 9.488, 21.942], [4.428, 2.482, 21.942], [1.77, 9.476, 19.6], [5.329, 5.98, 18.167], [6.955, 5.985, 21.746], [9.679, 5.985, 21.936], [8.252, 5.644, 18.312], [10.424, 4.02, 16.665], [5.649, 7.812, 20.023], [4.597, 4.009, 18.209], [8.21, 2.485, 23.332], [4.43, 9.482, 21.939], [6.956, 9.479, 21.748], [6.92, 4.237, 23.702], [1.669, 7.733, 23.699], [9.58, 7.281, 18.357], [1.706, 5.981, 21.743], [4.393, 7.857, 17.951], [9.533, 1.992, 13.238], [4.43, 5.982, 21.939], [0.294, 0.738, 22.232], [8.343, 0.238, 18.705], [0.514, 2.765, 18.064], [8.175, 7.825, 19.676], [7.021, 9.528, 19.609], [4.469, 0.719, 18.606], [9.361, 7.733, 23.752], [0.509, 0.772, 20.068], [0.297, 7.734, 22.227], [5.548, 7.732, 22.232], [2.961, 5.982, 23.328], [2.96, 2.484, 23.331], [4.11, 7.732, 23.756], [1.67, 5.917, 19.628], [2.961, 9.481, 23.33], [6.953, 2.483, 21.749], [6.917, 0.733, 23.702], [7.073, 2.02, 16.177], [1.02, 3.044, 15.286], [5.858, 2.27, 17.731], [1.966, 9.148, 16.21], [9.468, 10.153, 17.028], [6.639, 9.181, 15.506], [0.47, 10.497, 15.558], [2.36, 0.863, 10.999], [3.328, 2.342, 18.168], [4.287, 0.082, 12.589], [8.597, 2.544, 19.55], [0.987, 10.114, 12.645], [3.964, 6.771, 14.569], [7.304, 5.901, 16.004], [3.418, 9.219, 14.666], [0.516, 9.023, 17.937], [7.188, 2.876, 12.375], [4.186, 4.399, 16.275], [3.246, 3.33, 14.803]]}, "structure_after_r2SCAN": {"cell_angstrom": [10.5, 10.5, 29.0], "elements": "O O O Si O Si Si Si O O O O O O Si O Si Si O O O O O O Si O Si O O Si Si Si O Si O O O Si Si O O O O O O O O Si O O O Si O Si O O O O O O Si O Si O Si O Si O Si O Si O O O O O O O Hf O O O O O O Hf Hf Hf O Hf O Hf O O Hf O O O O O O O O O O Hf O O Hf O O O O Hf O Hf Hf O O O O Hf O Hf O O Hf O O O Hf Hf O O Hf Hf Hf Hf O Hf Hf O O Hf O O In In In O Sr O O Sr O Sr Sr O O O O In", "tags": "101000111111111001111000110001010101111100111011101011100000001001110000112112112122122211111222121211211222112211112222212112211111212222212221111111111111111111", "positions_angstrom": [[4.387, 8.755, 10.869], [4.009, 0.845, 5.839], [2.802, 1.014, 14.396], [4.506, 9.771, 5.954], [3.148, 3.468, 6.306], [2.521, 4.906, 6.903], [3.476, 4.852, 9.86], [8.463, 3.029, 9.159], [4.615, 2.852, 13.068], [8.585, 5.983, 12.411], [2.577, 4.641, 13.225], [7.928, -0.023, 15.421], [0.36, 7.209, 13.109], [6.946, 7.401, 13.861], [6.078, 3.408, 13.143], [4.399, 2.02, 8.199], [7.486, 9.611, 6.145], [5.29, 2.433, 9.512], [4.901, 1.261, 10.582], [4.674, 3.812, 10.088], [6.704, 9.76, 12.013], [7.993, 0.663, 6.004], [10.472, 0.589, 6.388], [8.596, 8.468, 5.731], [5.332, 10.19, 11.199], [6.355, 6.958, 11.302], [9.773, 7.464, 6.287], [3.448, 8.718, 5.243], [9.188, 4.302, 8.416], [3.996, -0.069, 14.081], [3.411, 1.947, 6.901], [7.059, 6.41, 12.642], [0.634, 7.739, 5.397], [1.629, 3.974, 12.1], [2.069, 1.305, 7.56], [8.568, 0.699, 11.007], [9.684, 5.241, 14.766], [8.148, 9.671, 11.257], [9.97, 5.763, 13.251], [9.111, 3.075, 10.635], [2.666, 6.396, 6.195], [0.243, 10.16, 8.784], [8.597, 8.888, 9.865], [2.133, 4.282, 10.552], [0.19, 4.661, 12.315], [9.349, 5.873, 6.214], [6.117, 9.974, 9.714], [0.158, 8.555, 12.17], [0.466, 8.222, 10.546], [8.902, 1.745, 8.282], [6.832, 2.845, 9.188], [9.834, 4.478, 6.928], [3.889, 6.238, 10.594], [8.578, 2.095, 11.83], [1.56, 2.337, 12.247], [1.863, 9.152, 7.083], [10.144, 7.732, 7.864], [6.03, 9.548, 5.372], [9.42, 3.087, 6.122], [0.948, 4.583, 7.076], [9.185, 1.55, 6.682], [3.348, 5.159, 8.26], [5.062, 7.331, 10.422], [7.209, 9.273, 7.708], [2.166, 7.961, 5.968], [5.319, 0.201, 15.018], [10.075, 8.685, 9.235], [6.159, 5.07, 13.052], [1.078, 0.036, 7.444], [4.611, 9.432, 7.551], [5.838, 8.989, 8.506], [5.655, 7.423, 8.894], [2.764, 6.948, 16.234], [3.079, 9.331, 17.491], [1.574, 3.808, 23.273], [5.388, 7.264, 15.832], [0.29, 7.209, 19.65], [4.013, 0.299, 23.323], [0.688, 1.155, 13.862], [0.438, 3.77, 19.765], [1.609, 2.061, 21.317], [6.708, 3.171, 14.62], [1.573, 0.308, 23.27], [6.826, 7.302, 23.274], [5.682, 0.19, 19.698], [5.451, 3.802, 21.8], [0.202, 3.805, 21.798], [8.119, 5.551, 22.898], [5.674, 9.164, 17.576], [1.635, 2.025, 19.143], [8.452, 7.934, 16.553], [6.713, 5.729, 19.218], [0.372, 5.374, 17.509], [4.016, 3.801, 23.324], [5.45, 0.3, 21.801], [9.263, 0.304, 23.326], [2.945, 0.218, 19.552], [1.611, 9.053, 21.316], [9.099, 8.952, 12.358], [9.266, 3.803, 23.323], [8.488, 2.71, 16.51], [2.946, 4.074, 18.999], [9.582, 2.056, 21.508], [5.918, 3.845, 19.543], [2.776, 7.196, 19.031], [8.117, 9.051, 22.899], [9.587, 9.056, 21.51], [4.334, 2.051, 21.51], [1.706, 9.072, 19.195], [5.28, 5.594, 17.788], [6.861, 5.553, 21.314], [9.585, 5.553, 21.504], [8.194, 5.268, 17.898], [10.25, 3.705, 16.36], [5.568, 7.414, 19.609], [4.538, 3.606, 17.88], [8.116, 2.053, 22.901], [4.335, 9.05, 21.508], [6.862, 9.047, 21.317], [6.825, 3.805, 23.27], [1.575, 7.302, 23.267], [9.489, 6.931, 17.966], [1.612, 5.55, 21.311], [4.267, 7.427, 17.51], [9.438, 1.852, 13.165], [4.336, 5.551, 21.508], [0.2, 0.306, 21.8], [8.243, -0.111, 18.406], [0.386, 2.333, 17.632], [8.1, 7.413, 19.314], [6.933, 9.111, 19.208], [4.38, 0.316, 18.162], [9.267, 7.301, 23.32], [0.455, 0.302, 19.615], [0.202, 7.302, 21.795], [5.454, 7.3, 21.801], [2.866, 5.55, 22.896], [2.865, 2.052, 22.899], [4.015, 7.3, 23.324], [1.578, 5.496, 19.213], [2.867, 9.049, 22.898], [6.859, 2.051, 21.318], [6.822, 0.302, 23.27], [6.925, 1.643, 15.817], [0.95, 2.844, 15.001], [5.81, 1.887, 17.446], [1.824, 8.752, 15.829], [9.435, 9.939, 16.774], [6.673, 8.806, 15.42], [0.413, 10.244, 15.301], [2.39, 0.565, 10.845], [3.242, 1.95, 17.753], [4.309, 0.023, 12.496], [8.175, 2.227, 19.165], [1.012, 9.903, 12.526], [3.836, 6.551, 14.103], [7.058, 5.464, 15.681], [3.339, 8.98, 14.37], [0.424, 8.63, 17.545], [7.087, 2.66, 12.121], [4.247, 4.073, 15.964], [3.167, 3.101, 14.554]]}, "run_times": ["melt and quench of 2 cells with the learned potential PET-MAD, 64 runs (162 atoms): 3,182 to 5,678 s each on 4 vCPUs (AMD EPYC, Intel Xeon).", "r²SCAN relaxation, 128 runs (162 atoms): 132 to 921 s each on 16 vCPUs (AMD EPYC, Intel Xeon).", "HSE06 single point, 4 runs (162 atoms): 503 to 770 s each on 16 vCPUs (AMD EPYC)."]}